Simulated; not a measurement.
{"formula": "Mg3AgGa2", "space_group": "P4/mmm", "property": "plasma frequency and Fermi velocity", "method": {"name": "r²SCAN", "program": "The DFT code and BoltzTraP2 26.3.1", "known_error": "In our tests on 28 metals, its plasma frequencies missed the measured ones by 13% in the median and were mostly too high, most of all in the magnets Fe and FeSn, at 1.7 and 2.6 times the measured."}, "notes": ["BoltzTraP2 interpolated the bands from 1125 irreducible k-points. The sums over the Fermi surface are at 300 K, without spin–orbit coupling. The plasma frequency is Drude's, unscreened. All electrons are taken to have one mean free path λ, which isn't calculated. Correlations that make electrons heavier are left out."], "values": {"plasma_frequency_eV": 8.37, "rms_fermi_velocity_1e5_m_per_s": 13.0, "resistivity_times_mean_free_path_1e-16_ohm_m2": 9.57, "lowest_plasma_frequency_eV": 7.53, "highest_plasma_frequency_eV": 8.76, "resistivity_times_mean_free_path_along_best_axis_1e-16_ohm_m2": 8.94, "resistivity_times_mean_free_path_along_worst_axis_1e-16_ohm_m2": 11.2}, "structure": {"cell": {"a": 3.339, "c": 9.928}, "sites": [["Mg", "1a", 0, 0, 0], ["Mg", "2g", 0, 0, 0.337], ["Ag", "1d", 0.5, 0.5, 0.5], ["Ga", "2h", 0.5, 0.5, 0.1697]], "relaxed_in": "r²SCAN", "starting_structure": "a calculated one from the Alexandria database"}, "ground_state": {"method": "r²SCAN", "program": "dft", "energy_above_hull_meV_per_atom": 42, "magnetic_order": "none"}, "notes_on_the_results": {"notes": ["The plasma frequency is 8.76 eV in the ab plane and 7.53 along c, with a root mean square of 8.37. On their own k-mesh, these sums have 0.29 states per eV and atom at the Fermi level.", "The resistivity times λ is 8.94 × 10⁻¹⁶ Ω m² in the ab plane and 11.2 along c, with a harmonic mean of 9.57."]}, "run_times": {"this_property": ["r²SCAN single point with band energies, 5 runs (6 atoms, 392 k-points): from 12 s (bands at 84 k-points) to 23 s (bands at 320 k-points) on 4 vCPUs (AMD EPYC), summing to 89 s.", "r²SCAN single point with band energies, 2 runs (6 atoms, 392 k-points): 9 s (bands at 459 k-points) and 15 s (bands at 1,125 k-points) on 16 vCPUs (AMD EPYC).", "BoltzTraP2, band interpolation and Boltzmann transport, 4 runs (6 atoms, 6 bands): from 13 s (84 irreducible k-points) to 22 s (1,125 irreducible k-points) on 4 vCPUs (AMD EPYC), summing to 64 s.", "Together these used 17 vCPU-minutes."]}}